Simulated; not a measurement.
{"formula": "PtSe4", "space_group": "P2_1/c", "property": "surface energy and work function", "of": {"face": "(1 0 0)", "termination": "Se, with Se at 0.57 Å and Pt at 1.90 Å beneath it as cut"}, "method": {"name": "r²SCAN+rVV10 on a slab", "program": "dft", "known_error": "In our r²SCAN tests, work functions were 0.2 eV too low on average and up to 0.7 (37 faces of 16 crystals), and five elements' mean surface energies within 21% of measurement; compounds' are untested."}, "notes": ["The surface stress is rough: in our test on one face of a metal, it went from 0.8 to 1.9 N/m with the mesh and the thickness.", "Layers, chains or molecules can stay where the learned potential left them, with forces under the limit, so the outer atoms' moves are unsure.", "The cut breaks no bond between nearest neighbours.", "The slab is bare and stoichiometric. A learned potential (PET-OMat) chose its cut and starting positions, from which r²SCAN+rVV10 relaxed it. A reconstruction may have been missed, and no other thickness was tried.", "The values leave out spin–orbit coupling."], "structure": {"cell": {"a": 6.639, "b": 4.978, "c": 6.886, "beta": 91.82}, "sites": [["Pt", "2a", 0, 0, 0], ["Se", "4e", 0.2007, 0.1945, 0.2816], ["Se", "4e", 0.2866, 0.6763, 0.9822]], "relaxed_in": "r²SCAN+rVV10", "starting_structure": "a calculated one from the Alexandria database", "slab": {"atoms": 20, "thickness_A": 13.3, "surface_cell": {"a": 4.98, "b": 6.89, "gamma": 90.0}}}, "values": {"surface_energy_J_per_m2": 0.2, "cleavage_energy_meV_per_A2": 25.3, "work_function_eV": 5.08, "tensile_surface_stress_averaged_over_directions_N_per_m": 0.0, "outer_atoms_move_out_from_slab_middle_A": {"Se": 0.0}}, "ground_state": {"method": "r²SCAN+rVV10", "program": "dft", "energy_above_hull_meV_per_atom": 64, "magnetic_order": "none"}, "run_times": {"this_property": ["The learned potential PET-OMat, first guess at the structure, which DFT may not use (10 atoms): 8 s on 4 vCPUs (Intel Xeon).", "The learned potential PET-OMat, screening and relaxations of candidate slabs (at most 112 atoms, 14 faces): 4.5 min on 16 vCPUs (AMD EPYC).", "r²SCAN+rVV10 relaxation in a fixed cell (20 atoms, 48 k-points, cell with vacuum, 5 steps): 5 s on one H100 GPU.", "r²SCAN+rVV10 single point, 2 runs: 3 s (10 atoms, 880 k-points) and 3 s (20 atoms, 88 k-points, cell with vacuum) on one H100 GPU.", "Together these used 72 vCPU-minutes and 11 s of an H100."]}}